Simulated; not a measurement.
{"defect": "interstitial Ga", "place": "6.8 Å into the amorphous InGaZn₄O₇ from interface 1, amorphous InGaZn₄O₇ under amorphous HfO₂", "stack": "amorphous HfO₂ on amorphous InGaZn₄O₇", "series": ["interstitial Ga in a stack of amorphous HfO₂ on amorphous InGaZn₄O₇, by its depth at interface 2, amorphous InGaZn₄O₇ over amorphous HfO₂"], "model": "The clean cell has 263 atoms and is 11.0 × 11.0 Å in the plane. It repeats 14 Å of amorphous InGaZn₄O₇ and 12 Å of amorphous HfO₂, with no vacuum. The periodic stack has 14 Å of amorphous InGaZn₄O₇ and 12 Å of amorphous HfO₂, with two abrupt interfaces and no hydrogen. Both glasses were melted and quenched together, with walls to keep their cations from mixing, on the learned potential NEP89, and then annealed on the learned potential PET-MAD, while a restraint kept the layers from polarising along the normal. This one was chosen from 10 that r²SCAN relaxed, by their energies, gaps, built-in fields and odd coordinations. r²SCAN aged it by keeping whichever of 560 local disturbances lowered it, and relaxed its atoms and its period at a fixed area. It is one model of many possible local structures.", "method": "Plane-wave PAW DFT in our DFT code, with waves that fade out about a cutoff of 510 eV and end at 561, the one k-point (¼, ¼, ¼) and 0.01 eV of Gaussian smearing. The meta-GGA r²SCAN and the screened hybrid HSE06 each relaxed all the atoms, at a fixed lattice. The learned potential PET-MAD, which knows no charge, relaxed 76 starts near this site and proposed 18 forms. Rough neutral single points, and then the relaxed states' orbitals, suggested which charges could be stable with the Fermi level between about 0.0 and 2.7 eV on HSE06's scale below. No charge past ±4 was tried, nor past ±2 in a cell that differs from the clean one only by an O atom or an added H. r²SCAN relaxed the likeliest forms, and some that were built by rule, with the charge +3, +2, +1 or 0. In each charge that it held, it also relaxed any new form among the lowest two that another learned potential found from those forms and 32 or more distortions. That search had two rounds, whose starts and forms are counted together, repeats included. The second had more and other distortions, and handed up to twice as many forms to r²SCAN. HSE06 relaxed the lowest of them and further starts, with the charge +3 or +2. Each charge's lowest state was then solved again, in every functional, with a free spin and a search for lower electronic states. A charge counts only if it stays at the defect. Its periodic images are removed by this study's own solution of Komsa and Pasquarello's model, with a Gaussian charge and a fitted dipole between layers of calculated permittivity, lined up at the far atoms. As a check, HSE06 relaxed each state again in a cell of twice the area, without that search. A layer's band edges are calculated apart, in the same functional on a k-mesh, and lined up by the potential at its inner atoms. They are the bulk material's, and lack a thin layer's confinement, though a monolayer's are those of the lone sheet. A crystal's have r²SCAN's shift from spin–orbit coupling, which nothing else has, and a glass's lie in the tails of its bands. No energy has vibrations or temperature.", "known_errors": "Against 10 measured levels of dangling bonds at Si and SiC under SiO₂, HSE06 was 0.58 eV off on average (28% of the gap). That failed our check, as it did no better between like cases than predicting no change. On Si its +1/0 levels were on average 0.31 eV too low (28%), and its 0/−1 levels 0.13 eV too high (12%). On SiC those of a C adatom over a second-layer C, which may not be the measured centre, were 2.01 eV too high (62%). Against 46 measured levels of main-group defects in bulk crystals, placed in the middle of such stacks' channels, HSE06 gave a value for 43, and was 0.13 eV off on average (7% of the gap). That missed our marks, but beat predicting no change between like cases. Against 24 measured levels of transition metals placed likewise, HSE06 was 0.18 eV off on average (13% of the gap). That passed our check. Against 9 measured levels in insulators, which are less surely assigned, HSE06 gave a value for 7, and was 0.54 eV off on average (8% of the insulator's calculated gap), mostly too low. That missed our marks, but beat predicting no change between like cases. Against 36 measured valence offsets at insulators, HSE06 was 0.73 eV off on average (36% of their size), mostly too low. That missed our marks, but beat predicting no change between like cases. HSE06's isotropic hyperfine couplings were a median of 22% from 9 measured ones. That missed our marks, but beat predicting no change between like cases. A 4×4 k-mesh moved r²SCAN's formation energies of seven defects by up to 0.03 eV (about 1%) in a stack on Si that is 12 Å wide, and a Si vacancy's by 0.18 eV (about 5%) in one of 11 Å. The search for forms had one round unless the method says two, and it can miss a lower one, above all in a glass. After one round, a harder search put some charge over 0.1 eV lower in r²SCAN in 18 of 70 random defects, by 0.55 eV on average (19% of those formation energies) and up to 1.3. After two, a third round did so in 8 of 50 others, by 0.47 eV on average (23% of those formation energies) and up to 1.0. A state with fewer than two unpaired electrons had our DFT code's light search for lower electronic states, and its standard one lowered none of 180 such states. In 139 defects, VASP's r²SCAN levels on the same structures differed by 0.02 eV on average (0.8% of the first layer's HSE06 gap).", "notes": ["In HSE06 these atoms have left their sites in the clean stack, by up to 3.6 Å: in charge +3, Zn43 and Zn49. The energies and levels of such a charge include that rearrangement.", "In charge +3 the atoms ended in different forms in HSE06 and r²SCAN, so part of their difference is one of structure.", "In HSE06's charge +3 the stack has rebonded well beyond the defect, and an atom over 5 Å away has moved by over 1 Å. Its energy and levels include that rearrangement.", "In HSE06's charge +3 the added atom has pushed one of the stack's own over 2 Å away. The place given is the added atom's, and the trap may lie several Å from it.", "In HSE06's charge +3 the atoms that have moved or rebonded reach nearly or right across the cell, so that form may need its own periodic images. ", "None of the other charges that were tried gave HSE06 a deep level in that range. This cell can't show a shallow level.", "In HSE06 the valence band of amorphous HfO₂ reaches into the gap of amorphous InGaZn₄O₇, to 0.31 eV, so a level or a Fermi level under that lies in that band."], "conventions": "Edges, levels and orbitals count from each functional's own valence edge of amorphous InGaZn₄O₇, where that layer comes nearest to the defect. A formation energy has the Fermi level there, and exchanges atoms with α-Ga. A solid element has its r²SCAN structure, a dense k-mesh, and no spin unless it's Cr, Mn, Fe, Co or Ni. A hybrid's energy for a metal is a doubtful zero, as the program often warned there of an unstable state, and its search lowered Co and Ni by 0.1 to 0.3 eV an atom. Atoms keep their numbers in the clean stack. The near atoms' places count from the defect's centre, with z across the layers. Each is at its periodic image nearest that, so a bond may cross the cell's edge. An IAO charge is an atom's charge in our DFT code's intrinsic atomic orbitals.", "band_edges_eV": {"HSE06": {"amorphous InGaZn₄O₇": {"valence": 0.0, "conduction": 2.47}, "amorphous HfO₂": {"valence": 0.31, "conduction": 5.87}}, "HISS": {"amorphous InGaZn₄O₇": {"valence": 0.0, "conduction": 3.4}, "amorphous HfO₂": {"valence": 0.34, "conduction": 6.7}}, "TASK": {"amorphous InGaZn₄O₇": {"valence": 0.0, "conduction": 2.25}, "amorphous HfO₂": {"valence": 0.12, "conduction": 5.43}}, "r²SCAN": {"amorphous InGaZn₄O₇": {"valence": 0.0, "conduction": 1.32}, "amorphous HfO₂": {"valence": 0.16, "conduction": 4.61}}}, "lowest held charges as the Fermi level rises through the gap of amorphous InGaZn₄O₇": {"HSE06": ["+3"], "HISS": ["+3"], "TASK": ["+3"], "r²SCAN": ["+3"]}, "charge_states": [{"charge": "+3", "formation_energy_eV": {"HSE06": -7.88, "HISS": -9.65, "r²SCAN": -5.35}, "in_HSE06": {"net_spin_moment_mu_B": 0, "atoms": [{"atom": "Ga264", "bonds_angstrom": {"O123": 1.882, "O86": 1.938, "O102": 1.94, "O74": 1.948, "O100": 2.116}, "iao_charge": 1.05}, {"atom": "In13", "bonds_angstrom": {"O121": 2.052, "O223": 2.092, "O128": 2.105, "O103": 2.197, "O73": 2.21}, "iao_charge": 1.09, "iao_charge_in_the_clean_stack": 1.08}, {"atom": "O208", "bonds_angstrom": {"Zn49": 1.953, "Zn60": 1.989, "Zn25": 2.092, "In19": 2.189}, "bond_angles_degrees": [95.0, 95.6, 97.7, 114.5, 119.7, 129.7], "iao_charge": -1.19, "iao_charge_in_the_clean_stack": -1.1}, {"atom": "In15", "bonds_angstrom": {"O240": 2.102, "O83": 2.147, "O123": 2.159, "O109": 2.172, "O111": 2.178}, "iao_charge": 1.08, "iao_charge_in_the_clean_stack": 1.08}, {"atom": "O140", "bonds_angstrom": {"Zn49": 1.933, "Zn43": 2.026, "Zn59": 2.135, "In22": 2.212}, "bond_angles_degrees": [80.4, 83.0, 92.0, 125.2, 127.7, 144.5], "iao_charge": -1.24, "iao_charge_in_the_clean_stack": -1.12}, {"atom": "In21", "bonds_angstrom": {"O230": 2.058, "O98": 2.115, "O100": 2.141, "O137": 2.177, "O240": 2.19}, "iao_charge": 1.12, "iao_charge_in_the_clean_stack": 1.1}, {"atom": "O123", "bonds_angstrom": {"Ga264": 1.882, "In15": 2.159, "In19": 2.425}, "bond_angles_degrees": [94.4, 119.6, 139.5], "iao_charge": -0.83, "iao_charge_in_the_clean_stack": -0.96}, {"atom": "Zn40", "bonds_angstrom": {"O67": 1.91, "O246": 1.916, "O138": 2.044}, "bond_angles_degrees": [100.7, 119.7, 136.9], "iao_charge": 1.46, "iao_charge_in_the_clean_stack": 1.48}], "new_bonds_angstrom": {"In21–O137": 2.18, "Zn43–O124": 1.99, "Zn47–O118": 2.18, "Zn49–O140": 1.93, "Zn49–O208": 1.95, "Zn49–O235": 1.97, "Zn59–O122": 2.09, "O74–Ga264": 1.95, "O86–Ga264": 1.94, "O100–Ga264": 2.12, "O102–Ga264": 1.94, "O123–Ga264": 1.88}, "broken_bonds_angstrom": {"In13–O208": 3.07, "In15–O140": 3.04, "In21–O123": 2.73, "Zn40–O124": 2.47, "Zn43–O235": 3.63, "Zn49–O74": 2.72, "Zn49–O86": 5.03, "Zn49–O102": 4.2, "Zn49–O123": 3.18, "O119–Hf171": 2.97, "Hf164–O233": 2.83}, "largest_move_of_a_host_atom_angstrom": {"within 5 Å": 3.52, "beyond": 1.68}, "included_correction_for_periodic_images_eV": 0.38, "near_atoms_angstrom": {"Ga264": [0.0, 0.0, 0.0], "O123": [-1.11, -1.03, 1.12], "O86": [0.72, 1.79, 0.17], "O102": [0.52, -1.58, -1.0], "O74": [-1.3, 0.83, -1.2], "O100": [1.74, -0.4, 1.13], "Zn65": [-0.26, 1.3, -2.8], "In21": [0.75, -0.42, 3.03], "Zn47": [2.06, -2.38, 0.42], "In19": [-1.05, -2.99, -0.3], "O98": [-0.28, 1.42, 2.85], "Ga11": [0.85, 2.48, 1.89], "Ga10": [-2.55, 2.04, -0.52], "Ga5": [1.05, -1.66, -2.78], "O109": [-2.67, 1.74, 1.27], "Ga4": [3.21, 0.9, 0.93], "Ga8": [1.83, 2.82, -0.94], "In15": [-2.44, -0.04, 2.5], "O208": [-2.48, -2.04, -1.66], "Zn49": [-3.56, -0.64, -0.85], "Zn60": [-2.15, -1.07, -3.37], "O240": [-1.17, -0.61, 4.07], "O230": [1.35, -2.35, 3.37], "O67": [2.73, -3.62, -1.04], "O140": [-4.41, -1.47, 0.68], "O128": [-0.45, -4.56, -1.73], "O137": [2.3, 0.3, 4.38], "O73": [0.8, -3.15, -3.85], "In22": [-3.57, -3.0, 2.03], "Zn43": [4.82, -1.62, -0.29], "O111": [-3.41, 1.56, 3.62], "O83": [-3.95, -1.36, 3.27], "Zn25": [-3.96, -3.51, -1.57], "In13": [-1.21, -4.04, -3.63], "O223": [-1.87, -2.44, -4.8], "Zn59": [5.25, -1.14, 2.31], "Zn40": [4.2, -4.51, -0.2], "O103": [-3.19, -4.71, -2.94], "O138": [3.25, -5.41, 1.37], "O246": [-5.04, -5.06, -0.7], "O121": [-1.48, 5.44, -4.98]}}, "higher_forms_without_the_electronic_search": {"HSE06": [{"eV_higher": 0.15, "net_spin_moment_mu_B": 0, "new_bonds_angstrom": {"In21–O137": 2.2, "Zn49–O140": 1.92, "Zn49–O208": 1.94, "Zn59–O122": 2.13, "O74–Ga264": 2.13, "O86–Ga264": 1.89, "O100–Ga264": 2.01, "O102–Ga264": 1.92, "O123–Ga264": 1.88}, "broken_bonds_angstrom": {"In13–O208": 2.74, "In21–O123": 2.69, "Zn49–O86": 4.16, "Zn49–O102": 3.28, "Zn59–O140": 2.52}}], "r²SCAN": [{"eV_higher": 0.14, "net_spin_moment_mu_B": 0, "new_bonds_angstrom": {"Zn49–O140": 1.92, "Zn49–O208": 1.94, "Zn59–O122": 2.13, "O74–Ga264": 2.11, "O86–Ga264": 1.9, "O100–Ga264": 2.02, "O102–Ga264": 1.92, "O123–Ga264": 1.88}, "broken_bonds_angstrom": {"In13–O208": 2.7, "In21–O123": 2.68, "Zn49–O86": 4.17, "Zn49–O102": 3.32, "Zn59–O140": 2.53}}, {"eV_higher": 0.97, "net_spin_moment_mu_B": 0, "new_bonds_angstrom": {"Zn47–O118": 2.07, "Zn47–O230": 2.03, "O67–Ga264": 1.88, "O79–Ga264": 1.91, "O100–Ga264": 2.01, "O102–Ga264": 1.9, "O204–Ga264": 2.15}, "broken_bonds_angstrom": {"Ga3–O67": 3.19, "Zn43–O79": 2.6, "Zn47–O67": 2.39, "Zn47–O102": 3.42}}, {"eV_higher": 2.42, "net_spin_moment_mu_B": 0, "new_bonds_angstrom": {"Zn47–O118": 2.09, "Zn49–O109": 2.13, "Zn64–O97": 2.12, "O79–Ga264": 1.87, "O86–Ga264": 1.95, "O100–Ga264": 1.79, "O102–Ga264": 1.8}, "broken_bonds_angstrom": {"Ga3–O67": 3.11, "Ga4–O100": 2.73, "Zn43–O79": 3.14, "Zn47–O102": 2.99, "Zn49–O86": 2.31, "Zn49–O102": 2.56, "Zn64–O109": 2.79}}]}}], "charges_tried_and_not_held": {"HSE06": {"+2": "an electron lay in the stack's own empty states, wholly or in part"}, "r²SCAN": {"+2": "an electron lay in the stack's own empty states, wholly or in part", "0": "an electron lay in the stack's own empty states, wholly or in part"}}, "agreement_of_the_functionals": {"formation_energies_of_one_sign": "1 of 1"}, "run_times": ["r²SCAN relaxation in our DFT code, 6 runs (263 to 264 atoms): 108 to 733 s each on 16 vCPUs (AMD EPYC, Intel Xeon 6975P-C).", "search of the defect's forms with the learned potential PET-MAD, 2 runs (264 atoms): 455 to 664 s each on 16 vCPUs (AMD EPYC).", "r²SCAN single point with a search for lower states in our DFT code, 2 runs (263 to 264 atoms): 173 to 220 s each on 32 vCPUs (AMD EPYC).", "r²SCAN rough single points on the proposed forms in our DFT code, 4 runs (264 atoms): 55 to 367 s each on 16 vCPUs (AMD EPYC, Intel Xeon 6975P-C).", "relaxations with a learned potential, and not DFT, 2 runs (264 atoms): 4 to 8 s each on one shared H100.", "r²SCAN relaxation in our DFT code, 6 runs (263 to 264 atoms): 16 to 21 s each on one H100.", "r²SCAN single point with a search for lower states in our DFT code (264 atoms): 19 s on one H100.", "HSE06 relaxation in our DFT code, 2 runs (263 to 526 atoms): 42 to 44 s each on one H200.", "HSE06 single point with a search for lower states in our DFT code (263 atoms): 1,211 s on 32 vCPUs (AMD EPYC).", "HSE06 relaxation in our DFT code, 4 runs (264 to 527 atoms): 28 to 108 s each on one H100.", "HSE06 single point with a search for lower states in our DFT code (264 atoms): 64 s on one H100.", "HISS single point with a search for lower states in our DFT code (264 atoms): 81 s on one H100.", "HISS single point with a search for lower states in our DFT code (263 atoms): 1,617 s on 32 vCPUs (AMD EPYC).", "TASK single point with a search for lower states in our DFT code (264 atoms): 21 s on one H100.", "TASK single point with a search for lower states in our DFT code (263 atoms): 174 s on 32 vCPUs (AMD EPYC)."]}